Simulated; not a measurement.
{"formula": "AgGaSe2", "space_group": "I-42d", "property": "the elastic constants, and the bulk, shear and Young's moduli", "method": {"name": "small strains, starting from the crystal as relaxed in r²SCAN+D3", "program": "our DFT code", "run_in": "r²SCAN+D3", "as_run": ["Our DFT code strained the relaxed crystal, in r²SCAN+D3."], "in_general": "The cell is strained slightly along each independent direction, its atoms are relaxed, and the elastic constants are read from the stresses, in the ground state's own method and magnetic order. The moduli are Hill's means for a dense polycrystal at 0 K. They say how a perfect crystal gives at first, and nothing of when it yields or breaks. Our DFT code, VASP or ABINIT gives the forces and stresses, and our own scripts fit the constants to them. Outside our DFT code they also relax the atoms, and they correct VASP's stress for its cutoff."}, "notes": ["Our DFT code strained the relaxed crystal, in r²SCAN+D3."], "values": {"bulk_modulus_in_GPa": 60, "shear_modulus_in_GPa": 16, "Young's_modulus_in_GPa": 43}, "structure": {"cell": {"a": 5.986, "c": 10.917}, "sites": [["Ag", "4a", 0, 0, 0], ["Ga", "4b", 0, 0, 0.5], ["Se", "8d", 0.2816, 0.25, 0.125]], "relaxed_in": "r²SCAN+D3", "starting_structure": "a measured one from the Crystallography Open Database"}, "notes_on_the_results": {"notes": ["Elastic constants in GPa (atoms relaxed under strains of about 1%, x along a and y in the plane of a and b): C₁₁ = 79.0, C₁₂ = 52.4, C₁₃ = 52.6, C₃₃ = 68.3, C₄₄ = 16.7, C₆₆ = 27.0.", "A polycrystal, by Hill's mean: bulk modulus 60.0 GPa, shear modulus 15.8 GPa, Young's modulus 43.5 GPa, Poisson's ratio 0.38."]}, "run_times": {"this_calculation": ["Our DFT code, r²SCAN+D3 relaxation in a fixed cell for the elastic constants, 4 runs (8 atoms, 245 k-points): from 56 s to 4.8 min (both of those: 5 steps) on 16 vCPUs, summing to 11 min.", "Our DFT code, r²SCAN+D3 relaxation in a fixed cell for the elastic constants (8 atoms, 245 k-points, 1 step): 32 s on 4 vCPUs (Intel Xeon).", "Our DFT code, r²SCAN+D3 single point for the elastic constants (8 atoms, 245 k-points): 21 s on 4 vCPUs (AMD EPYC).", "Together these used 3.1 vCPU-hours."]}}